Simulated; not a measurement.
{"step": "Si–H → H in one of that atom's back bonds", "site": "a dangling bond on Si, backed by three C", "place": "0.8 Å into the 4H-SiC from interface 1, the Si face, (0001), of 4H-SiC under SiO₂", "stack": "SiO₂ on the polar faces of 4H-SiC", "series": ["H that leaves one passivated site, to end in a back bond (at H183, a dangling bond on Si, backed by three C) in a stack of SiO₂ on the polar faces of 4H-SiC, by the charge", "the step X–H → H in one of that atom's back bonds (X is the site's own atom), at the dangling bonds in a stack of SiO₂ on the polar faces of 4H-SiC"], "model": "The clean cell has 282 atoms and is 11.1 × 11.1 Å in the plane. It repeats 15 Å of 4H-SiC and 11 Å of amorphous SiO₂, with no vacuum. In the plane the 4H-SiC has r²SCAN's lattice constant (a = 3.078 Å). The film is one small, fully bonded network of about 2.2 g/cm³, which stands in for the glass. Interface 1 has 11 Si–O bonds to the film, with one C adatom on three Si. Interface 2 has eight C–Si and three C–O bonds to the film. The cell is one of 48 networks that were annealed by switching bonds under a model of springs, with eight H atoms on chosen sorts of site. The learned potential PET-MAD relaxed the lowest, and r²SCAN chose among eight for a low energy, a clean gap, a small field in the channel and a usual density. The cell was aged until 47 anneals and pushes with PET-MAD proposed nothing that r²SCAN put 0.01 eV lower. r²SCAN then relaxed its atoms and its period. A real interface has many local structures, and this is only one.", "method": "Plane-wave PAW DFT in our DFT code, with waves that fade out about a cutoff of 510 eV and end at 561, the one k-point (¼, ¼, ¼) and 0.01 eV of Gaussian smearing. A model of springs sketched routes for this step, with its possible partners and the sides from which they meet. A learned potential followed those, and proposed 3 routes. The meta-GGA r²SCAN took a single point at each one's top, and relaxed the ends of each, with all atoms free in a fixed lattice. It ran a climbing-image nudged elastic band of five inner images on 3 of them, and the one with about the lowest top is given, with a preference for the named bonds and for low ends. The screened hybrid HSE06 then relaxed that route's ends and band again. The values in the double range-separated hybrid HISS are single points on HSE06's structures. The values in the GGA RPBE are single points on r²SCAN's structures. The periodic images of each stage's fitted dipole are removed by this study's own model of layered dielectrics. Every functional's start, top and end were solved with a search for lower electronic states. This is one step at one site of one model, and another mechanism can be lower. The energies have no vibrations, tunnelling or temperature.", "known_errors": "Against 10 measured activation energies of H₂'s reaction with dangling bonds and of the H's loss, with zero-point terms, HSE06 was 0.35 eV off on average (16% of their size). That missed our marks, but beat predicting no change between like cases. The others' mean misses were: HISS 0.36 eV (17%), r²SCAN 0.39 eV (18%). At the Si and Ge of a channel, its barriers counted from H₂ in the gas were on average 0.33 eV too low (21%), and its energies to free an H atom 0.48 eV too high (18%). Some of the measured barriers count from H₂ dissolved in the oxide, which could move that first error by 0.1 eV (6%) either way. Those are all in Si, SiGe, SiC or SiO₂, and no other material's, passivant's or step's energy was checked. In 162 cases drawn at random, a wider search from another seed found a top over 0.1 eV lower in r²SCAN for 11, by up to 1.05 eV (65% of its barrier). In 124 cases, VASP's r²SCAN barrier on the same structures differed by 0.01 eV on average (0.9%).", "conventions": "The reaction energy is the end's less the start's. Each is this route's own local minimum, with the reactants or the products side by side, and their lowest form can lie well under it. Atoms keep their numbers in the clean stack, but for added ones and the site's own H, which follow those, and z runs across the layers. Each near atom is given in one periodic image, so a bond may cross the cell's edge. An IAO charge is an atom's charge in our DFT code's intrinsic atomic orbitals.", "bonds_in_HSE06": {"broken": ["C155–Si171"], "formed": ["C155–H283"]}, "barrier_eV": {"HSE06": 3.36, "HISS": 3.6, "r²SCAN": 3.3, "RPBE": 3.15}, "reverse_barrier_eV": {"HSE06": 0.23, "HISS": 0.3, "r²SCAN": 0.17, "RPBE": 0.16}, "reaction_energy_eV": {"HSE06": 3.13, "HISS": 3.3, "r²SCAN": 3.13, "RPBE": 2.99}, "agreement_of_the_functionals": {"spread_of_the_barrier": "0.45 eV, or 13% of HSE06's barrier", "all_give_the_reaction_energy_one_sign": true}, "paths": {"HSE06": {"distance_along_it_angstrom": [0.0, 0.45, 0.92, 1.47, 1.93, 2.29, 2.61], "uncorrected_energy_eV": [0.0, 0.15, 0.68, 2.35, 3.36, 3.17, 3.13], "lengths_angstrom": {"C155–Si171": [1.9, 1.89, 1.9, 2.15, 2.38, 2.61, 2.74], "C155–H283": [2.81, 2.58, 2.26, 1.78, 1.37, 1.16, 1.12]}}, "r²SCAN": {"distance_along_it_angstrom": [0.0, 0.43, 0.99, 1.46, 1.94, 2.23, 2.49], "uncorrected_energy_eV": [0.0, 0.14, 0.84, 2.32, 3.3, 3.17, 3.13], "lengths_angstrom": {"C155–Si171": [1.9, 1.89, 1.93, 2.18, 2.42, 2.58, 2.71], "C155–H283": [2.81, 2.6, 2.19, 1.81, 1.38, 1.18, 1.14]}}}, "hydrogen's_vibrations_in_r²SCAN": {"moving_atoms_with_all_others_held": ["H283"], "harmonic_modes_per_cm": {"start": [790, 852, 2352], "top": ["820i", 899, 1976], "end": [693, 1037, 2447]}, "zero_point_energy_to_add_eV": {"barrier": {"H": -0.069, "D": -0.049}, "reverse_barrier": {"H": -0.081, "D": -0.057}, "reaction_energy": {"H": 0.011, "D": 0.008}}}, "rates": {"about": "Estimates as (kT/h) exp(−barrier/kT), with any zero-point term above, and with no entropy or tunnelling. They are for atoms that already lie as at that end, so the supply of a reactant isn't in them. A barrier under 0.15 eV has none, nor has a path with no top between its ends, or an end that is held or that lies over a dip. The isotope ratio is from the harmonic partition functions of the modes above. An error of 0.1 eV is a factor of 18 at 125 °C, and of 6 at 400 °C.", "forward at 125 °C": {"log10_per_second": {"HSE06": -28.7, "HISS": -31.8, "r²SCAN": -28.0, "RPBE": -26.1}, "spread_in_decades": 5.7, "rate_over_that_with_D_for_every_moving_H": 2.0}, "forward at 400 °C": {"log10_per_second": {"HSE06": -11.5, "HISS": -13.3, "r²SCAN": -11.0, "RPBE": -9.9}, "spread_in_decades": 3.4, "rate_over_that_with_D_for_every_moving_H": 1.6}, "reverse at 125 °C": {"log10_per_second": {"HISS": 10.1}, "rate_over_that_with_D_for_every_moving_H": 2.2}, "reverse at 400 °C": {"log10_per_second": {"HISS": 11.5}, "rate_over_that_with_D_for_every_moving_H": 1.7}}, "electrons_in_HSE06": {"gap of 4H-SiC, eV": 3.13, "start": {"iao_charges": {"H283": -0.11, "Si171": 0.9, "C155": -1.07}}, "top": {"iao_charges": {"H283": 0.1, "Si171": 0.54, "C155": -0.99}, "localised orbitals over the valence edge of 4H-SiC": [{"eV": 1.06, "spin": "both", "filling": 1.0, "largest_shares": {"Si171": 0.33, "C155": 0.15, "H283": 0.12, "C153": 0.06}}]}, "end": {"iao_charges": {"H283": 0.12, "Si171": 0.5, "C155": -0.96}, "localised orbitals over the valence edge of 4H-SiC": [{"eV": 0.8, "spin": "both", "filling": 1.0, "largest_shares": {"Si171": 0.45, "C153": 0.09, "C156": 0.09}}, {"eV": 3.37, "spin": "both", "filling": 0.0, "largest_shares": {"Si171": 0.23, "H283": 0.07, "C155": 0.05, "Si172": 0.04}}]}}, "ends_in_HSE06": {"start": [{"atom": "H283", "bonds_angstrom": {"Si171": 1.458}}, {"atom": "Si171", "bonds_angstrom": {"H283": 1.458, "C156": 1.883, "C153": 1.886, "C155": 1.902}, "bond_angles_degrees": [103.2, 107.4, 108.7, 112.1, 112.4, 112.9]}, {"atom": "C155", "bonds_angstrom": {"Si168": 1.876, "Si171": 1.902, "Si140": 1.903, "Si173": 1.91}, "bond_angles_degrees": [104.8, 106.2, 107.8, 110.8, 111.3, 115.8]}], "end": [{"atom": "H283", "bonds_angstrom": {"C155": 1.115, "Si171": 1.731}, "bond_angles_degrees": [148.0]}, {"atom": "Si171", "bonds_angstrom": {"H283": 1.731, "C153": 1.897, "C156": 1.946}, "bond_angles_degrees": [86.2, 105.3, 108.4]}, {"atom": "C155", "bonds_angstrom": {"H283": 1.115, "Si168": 1.864, "Si173": 1.879, "Si140": 1.888}, "bond_angles_degrees": [91.5, 100.8, 112.5, 113.8, 117.3, 118.8]}]}, "near_atoms_in_HSE06_angstrom": {"start": {"H283": [-1.11, 0.77, 0.86], "C155": [0.41, -0.51, -1.13], "Si171": [-0.95, 0.7, -0.59], "Si168": [-0.13, -2.17, -0.44], "O226": [-0.38, -1.88, 1.17], "Si173": [2.18, -0.07, -0.56], "O264": [0.07, 0.38, 2.6], "O257": [2.42, -0.21, 1.06], "C156": [-0.49, 2.42, -1.19], "Si211": [0.03, -1.23, 2.61], "C153": [-2.66, 0.16, -1.19], "O241": [0.95, 2.57, 1.17], "Si140": [0.39, -0.53, -3.03], "Si174": [1.18, 2.84, -0.45], "C161": [2.55, 1.68, -1.08], "Si220": [0.7, 1.88, 2.63], "C154": [1.21, -3.45, -1.02], "C158": [3.45, -1.29, -1.22], "C128": [0.82, 1.2, -3.66], "Si141": [-0.47, 2.43, -3.06], "Si138": [-2.63, 0.19, -3.09], "Si172": [-1.75, 3.67, -0.6], "Si179": [-3.87, 1.44, -0.64], "O277": [-3.93, 1.57, 0.99], "C127": [1.67, -1.76, -3.66]}, "top, those over 0.1 Å from the start": {"H283": [0.0, 0.0, 0.0], "C155": [0.52, -0.59, -1.12], "Si171": [-1.17, 0.91, -0.37]}, "end, those over 0.1 Å from the start": {"H283": [0.11, 0.11, -0.51], "C155": [0.6, -0.65, -1.16], "Si171": [-1.33, 1.0, -0.13], "Si173": [2.31, -0.11, -0.58]}}, "other_routes_in_r²SCAN": ["Its top lies 0.00 eV over the given one's.", "Its top lies 0.09 eV over the given one's."], "run_times": ["r²SCAN relaxation in our DFT code (282 atoms): 48 s on 16 vCPUs (AMD EPYC).", "r²SCAN single point with a search for lower states in our DFT code, 4 runs (282 atoms): 100 to 619 s each on 16 vCPUs (AMD EPYC, Intel Xeon).", "sketches of the reaction's routes from a model of springs: 3 s on 2 vCPUs (AMD EPYC).", "searches for saddles and their ends with a learned potential, and not DFT (282 atoms): 17 s on one shared H100.", "r²SCAN single point in our DFT code, 3 runs (282 atoms): 37 to 103 s each on 16 vCPUs (AMD EPYC, Intel Xeon 6975P-C, Intel Xeon Platinum 8259CL).", "r²SCAN relaxation of a reaction's end in our DFT code, 6 runs (282 atoms): 78 to 233 s each on 16 vCPUs (AMD EPYC 9755, Intel Xeon, Intel Xeon 6975P-C, Intel Xeon Platinum 8488C).", "r²SCAN elastic band in our DFT code, 3 runs (282 atoms): 878 to 978 s each on 16 vCPUs (AMD EPYC 9755).", "HSE06 relaxation in our DFT code (282 atoms): 221 s on 16 vCPUs (AMD EPYC).", "HSE06 single point with a search for lower states in our DFT code (282 atoms): 29 s on one H200.", "HSE06 relaxation of a reaction's end in our DFT code, 2 runs (282 atoms): 205 to 330 s each on 16 vCPUs (AMD EPYC, Intel Xeon).", "HSE06 elastic band in our DFT code (282 atoms): 1,766 s on 32 vCPUs (AMD EPYC 9755).", "HSE06 single point with a search for lower states in our DFT code, 3 runs (282 atoms): 31 to 36 s each on one H100.", "HISS single point with a search for lower states in our DFT code, 3 runs (282 atoms): 50 to 54 s each on one H100.", "HISS single point with a search for lower states in our DFT code (282 atoms): 53 s on one H200.", "RPBE single point with a search for lower states in our DFT code, 4 runs (282 atoms): 92 to 423 s each on 16 vCPUs (AMD EPYC, Intel Xeon).", "r²SCAN displacements of hydrogen in our DFT code, 3 runs (282 atoms): 154 to 387 s each on 16 vCPUs (Intel Xeon)."]}